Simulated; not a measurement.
{"formula": "Ti3CuC", "space_group": "Cmcm", "property": "Bader charges", "method": {"name": "r²SCAN, with Bader's analysis of the density", "program": "our DFT code", "known_error": "In our tests on over 100 crystals, our DFT code's and VASP's mean charges of an element differed by 0.01 e in the median, and by about 0.3 e at most, in perchlorates, where our DFT code's match a calculation with all the electrons."}, "notes": ["Sites are numbered by element in the order of the structure's list, and are given only where an element's atoms differ by 0.05 e or more.", "A Bader charge is not an oxidation state: in a salt it's usually smaller, and in an alloy it also counts how the atoms share the space.", "Our own script averages the atoms' charges, and gives any maximum of the density on a bond between two like atoms of a non-metal or metalloid to those atoms.", "Electrons between the atoms, as in an electride, count as an atom's unless the density has a maximum there."], "structure": {"cell": {"a": 3.086, "b": 10.588, "c": 8.284}, "sites": [["Ti", "4c", 0, 0.053, 0.25], ["Ti", "8f", 0, 0.3721, 0.0541], ["Cu", "4c", 0, 0.7495, 0.25], ["C", "4a", 0, 0, 0]], "relaxed_in": "r²SCAN", "starting_structure": "a calculated one from the Alexandria database"}, "values": {"mean_charges_e": {"Ti": 1.3, "Cu": -1.72, "C": -2.18}, "charges_of_unlike_sites_e": {"Ti1": 1.21, "Ti2": 1.35}, "mean_basin_volumes_Å3": {"Ti": 11.0, "Cu": 21.0, "C": 13.6}}, "ground_state": {"method": "r²SCAN", "program": "our DFT code", "energy_above_hull_meV_per_atom": 16, "magnetic_order": "none"}, "run_times": {"this_property": ["Our DFT code, r²SCAN single point with Bader charges (10 atoms, 648 k-points): 42 s on 4 vCPUs (AMD EPYC)."]}}